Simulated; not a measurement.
{"title": "On fluorinated β-Ga₂O₃(010), with 11.6 F per nm², one Ga atom takes 1 OCH₃ in exchange for the surface's halide", "sort": "ligand exchange", "process": "A model of a step in thermal atomic layer etching. Materials and reagents are varied systematically, so this pair needn't be a known or workable etch.", "surface": "fluorinated β-Ga₂O₃(010), with 11.6 F per nm². The reacting atom is one of the top Ga atoms, chosen for its bonds to F. It starts with 3 F and 2 O as neighbours, of which no F is terminal.", "notation": "Each energy is that of its equation's right side less the left, so it's negative where energy is released. What isn't in square brackets is a gas.", "series": [{"series": "On fluorides and fluorinated surfaces, a metal atom takes 1 OCH₃ in exchange for the surface's halide", "what_changes": "the surface", "here": "fluorinated β-Ga₂O₃(010), with 11.6 F per nm²"}, {"series": "On fluorinated β-Ga₂O₃(010), with 11.6 F per nm², one Ga atom takes 1 of an anionic ligand in exchange for the surface's halide", "what_changes": "the ligand", "here": "OCH₃"}, {"series": "On fluorinated β-Ga₂O₃(010), with 11.6 F per nm², one Ga atom takes one OCH₃ after another", "what_changes": "their number", "here": 1}], "method": {"slab": "The slab was cut from the bulk crystal, with 6 planes, of which the lowest 2 are held. Some of the top layer's O were each exchanged for two F, at places that were sought with the learned potential PET-MAD and ranked in r²SCAN+rVV10. Its back has the same ending, which is held too. For this record DFT relaxed all but the 48 held atoms of the slab's 136 (Ga₄₈O₅₆F₃₂), in a periodic cell of 11.59 by 12.21 Å at 104° (1.37 nm²) that is 30 Å high.", "dft": "Plane-wave PAW DFT in our DFT code, with a cutoff of 570 eV (around which the plane waves fade out), the Γ point alone, Gaussian smearing of 0.02 eV and a dipole correction. Each gas is one molecule in a box, at the same cutoff. Structures were converged on r²SCAN+rVV10's own forces, to 0.03 eV/Å unless a doubt says otherwise, by our optimiser, in which a learned potential only chooses the next point. Each energy is then a single point with a search for lower electronic states, magnetic ones included. The values in HSE06-D3(BJ), rev-vdW-DF2, RPBE and ωB97M-V are such single points on r²SCAN+rVV10's structures, and not those methods' own minima or saddles. RPBE has no dispersion term, so can put a state that dispersion binds, as it does a large adsorbed molecule, far too high.", "search": "Each changed surface was searched with the potential PET-MAD-S 1.6, learned from r²SCAN without spin, with D3(BJ) added, in 144 to 624 relaxations from random starts, short hot dynamics, ligands placed anew and hops of anions. Only forms in which every ligand is whole and bonded to the reacting atom, and no other metal atom has moved by over 1.6 Å, were counted. Those counts include a deeper search, from new starts and with more moves of anions, for the surface without its Ga atom and 3 F. The vacancy was also searched without the limit on moves. Molecules' shapes and spins were searched with the learned potential OrbMol-v2. DFT relaxed the lowest one or few of each, and its own lowest is given. A lower form may exist."}, "known_errors": ["This sort missed our check against the temperatures at which chlorosilanes and TiCl₄ begin to etch fluoride powders, which tests only an order. Over 17 cases, the energy of an atom's whole removal from one flat face in r²SCAN+rVV10 put 28 of 38 like pairs (74%) in the measured order, where the mark was 75% and chance gives 50%. Those cases rest on seven slabs, and no other ligand or sort of surface was tested.", "A search with twice the effort and another seed led DFT to a form of one of the changed surfaces over 0.1 eV lower in 11 of 46 repeated cases (by up to 1.33 eV). Those repeats were made without any deeper search. On halides, slabs with 1.5 to 2.1 times the atoms changed 12 cases' energies by 0.076 eV on average (2.1% of their mean size), and by at most 0.22. VASP, on the same structures and where it found the same total moments, changed 26 cases' energies by 0.035 eV on average (1.3% of their mean size), and by at most 0.18. A finer k-mesh changed 24 cases' energies by 0.007 eV on average (0.2% of their mean size), and by at most 0.08.", "With two or more ligands on the atom, one search alone can miss a far lower form. ", "Molecules and crystals passed our check of the changes between like cases, against measured or tabulated enthalpies, which include the vibrations that these energies lack. r²SCAN+rVV10's mean errors, with their shares of the enthalpies' mean size, were 0.17 eV (5%) for 19 sublimations of halides, 0.10 eV (9%) for 13 gaseous dimers and adducts, 0.31 eV (33%) for 9 gas reactions that each exchange two to four F for Cl (half of it from InF₃ alone) and 0.33 eV (35%) for 4 reactions that form gaseous acetylacetonates. In the first two groups its values mostly lie above the enthalpies. On r²SCAN+rVV10's structures the four shares were 4, 8, 50 and 52% in HSE06-D3(BJ); 11, 10, 39 and 46% in rev-vdW-DF2; 43, 42, 41 and 53% in RPBE; 4, 5, 35 and 24% in ωB97M-V.", "Energies are electronic ones, extrapolated to no smearing, with no zero-point, thermal or entropy terms and no spin–orbit coupling. They hold for this slab and coverage, and the slab's size wasn't varied for this case.", "These are differences between minima. No barrier was calculated, nor any decomposition of the ligands, and each gas is the one written molecule, though some would condense or form larger ones."], "values": [{"quantity": "energy to take up the last ligand from its acid", "definition": "[the starting surface] + CH₃OH → [the surface with 1 OCH₃ on its Ga atom and 1 F fewer] + HF", "eV": {"r²SCAN+rVV10": -0.17, "HSE06-D3(BJ)": -0.22, "rev-vdW-DF2": -0.23, "RPBE": 0.04, "ωB97M-V": -0.21}, "agreement": "The 4 methods with dispersion agree on the sign, and span 0.06 eV, or 35% of r²SCAN+rVV10's value. RPBE, without dispersion, has the opposite sign to r²SCAN+rVV10."}, {"quantity": "energy for the atom to leave with its ligands", "definition": "[the surface with 1 OCH₃ on its Ga atom and 1 F fewer] → [the surface without its Ga atom and 3 F] + GaF₂(OCH₃)", "eV": {"r²SCAN+rVV10": 5.35, "HSE06-D3(BJ)": 4.77, "rev-vdW-DF2": 4.39, "RPBE": 2.42, "ωB97M-V": 5.32}, "agreement": "The 4 methods with dispersion agree on the sign, and span 0.96 eV, or 18% of r²SCAN+rVV10's value. RPBE, without dispersion, has the same sign as r²SCAN+rVV10."}, {"quantity": "energy for the atom to leave as its plain halide", "definition": "[the starting surface] → [the surface without its Ga atom and 3 F] + GaF₃", "eV": {"r²SCAN+rVV10": 4.97, "HSE06-D3(BJ)": 4.35, "rev-vdW-DF2": 3.98, "RPBE": 2.21, "ωB97M-V": 4.9}, "agreement": "The 4 methods with dispersion agree on the sign, and span 0.99 eV, or 20% of r²SCAN+rVV10's value. RPBE, without dispersion, has the same sign as r²SCAN+rVV10."}, {"quantity": "energy of the whole removal from this site", "definition": "[the starting surface] + CH₃OH → [the surface without its Ga atom and 3 F] + GaF₂(OCH₃) + HF", "eV": {"r²SCAN+rVV10": 5.18, "HSE06-D3(BJ)": 4.55, "rev-vdW-DF2": 4.16, "RPBE": 2.46, "ωB97M-V": 5.11}, "agreement": "The 4 methods with dispersion agree on the sign, and span 1.02 eV, or 20% of r²SCAN+rVV10's value. RPBE, without dispersion, has the same sign as r²SCAN+rVV10."}, {"quantity": "energy of the vacancy's healing", "definition": "[the surface without its Ga atom and 3 F] → [the surface without its Ga atom and 3 F, with its other metal atoms free to change sites]", "eV": {"r²SCAN+rVV10": -1.22, "HSE06-D3(BJ)": -1.05, "rev-vdW-DF2": -0.94, "RPBE": -0.64, "ωB97M-V": -1.12}, "agreement": "The 4 methods with dispersion agree on the sign, and span 0.28 eV, or 23% of r²SCAN+rVV10's value. RPBE, without dispersion, has the same sign as r²SCAN+rVV10."}, {"quantity": "dimerisation energy of the product", "definition": "2 GaF₂(OCH₃) → (GaF₂(OCH₃))₂", "eV": {"r²SCAN+rVV10": -2.56, "HSE06-D3(BJ)": -2.39, "rev-vdW-DF2": -2.17, "RPBE": -1.67, "ωB97M-V": -2.49}, "agreement": "The 4 methods with dispersion agree on the sign, and span 0.39 eV, or 15% of r²SCAN+rVV10's value. RPBE, without dispersion, has the same sign as r²SCAN+rVV10."}, {"quantity": "energy to take up the last ligand from another reagent", "definition": "[the starting surface] + Si(CH₃)₃(OCH₃) → [the surface with 1 OCH₃ on its Ga atom and 1 F fewer] + SiF(CH₃)₃", "eV": {"r²SCAN+rVV10": -0.72, "HSE06-D3(BJ)": -0.72, "rev-vdW-DF2": -0.73, "RPBE": -0.57, "ωB97M-V": -0.73}, "agreement": "The 4 methods with dispersion agree on the sign, and span 0.01 eV, or 1% of r²SCAN+rVV10's value. RPBE, without dispersion, has the same sign as r²SCAN+rVV10."}, {"quantity": "energy of the whole removal from this site by that reagent", "definition": "[the starting surface] + Si(CH₃)₃(OCH₃) → [the surface without its Ga atom and 3 F] + GaF₂(OCH₃) + SiF(CH₃)₃", "eV": {"r²SCAN+rVV10": 4.63, "HSE06-D3(BJ)": 4.04, "rev-vdW-DF2": 3.65, "RPBE": 1.85, "ωB97M-V": 4.59}, "agreement": "The 4 methods with dispersion agree on the sign, and span 0.98 eV, or 21% of r²SCAN+rVV10's value. RPBE, without dispersion, has the same sign as r²SCAN+rVV10."}], "notes": ["The energies of leaving and removal are to the vacancy at the atom's own site. Adding the energy of healing gives them once its neighbours have moved."], "states": {"about": "All of these are r²SCAN+rVV10's, unless a key names another method. An atom's number is its place in the cell, and a bonded neighbour is any atom within about 1.3 times the sum of the covalent radii. A slab's gap and edges are those of the whole thin slab at its k-points, surface states and underside included, so they aren't the material's own. Where a molecule has no bound empty level, its LUMO is a state of its box. The dipole is the whole cell's, and is positive where its positive end is on top. Numbers differ from state to state. Positions are those of the reacting atom, its ligands and their bonded neighbours, or of the atoms around a vacancy, with the vacuum along +z.", "each": [{"state": "the starting surface", "formula": "Ga₄₈O₅₆F₃₂", "bonded_neighbours_Å": {"Ga125": "O102 1.85, O116 1.87, F109 1.93, F131 1.94, F129 1.98"}, "bonds_that_tie_it_to_the_surface_Å": {"Ga125": [1.85, 1.87, 1.93, 1.94, 1.98]}, "bader_charges_e": {"Ga125": 2.11}, "gap_eV": {"r²SCAN+rVV10": 3.34, "HSE06-D3(BJ)": 4.58}, "band_edges_from_the_vacuum_eV": {"r²SCAN+rVV10": {"highest_filled": -8.92, "lowest_empty": -5.59}, "HSE06-D3(BJ)": {"highest_filled": -9.83, "lowest_empty": -5.24}}, "dipole_e_Å": 0.0, "positions_Å": "O102 4.33 -0.01 13.62; F109 5.69 2.14 14.81; O116 2.88 2.11 14.84; Ga125 4.26 0.91 15.23; F129 5.79 0.00 16.08; F131 2.89 0.00 16.27"}, {"state": "the surface with 1 OCH₃ on its Ga atom and 1 F fewer", "formula": "Ga₄₈CH₃O₅₇F₃₁", "other_starts_relaxed_by_dft_lie_higher_by_eV": [0.01, 0.2, 0.2], "bonded_neighbours_Å": {"Ga125": "O102 1.86, O116 1.88, O136 1.97, F109 1.95, F130 1.99"}, "bonds_that_tie_it_to_the_surface_Å": {"Ga125": [1.86, 1.88, 1.95, 1.99]}, "ligands'_bonds_to_metal_atoms_Å": ["OCH₃: O136–Ga125 1.97, O136–Ga126 1.98"], "rise_from_its_starting_place_Å": 0.01, "bader_charges_e": {"Ga125": 2.06, "O136": -1.18, "sum over the ligands": -0.59}, "gap_eV": {"r²SCAN+rVV10": 3.34, "HSE06-D3(BJ)": 4.59}, "band_edges_from_the_vacuum_eV": {"r²SCAN+rVV10": {"highest_filled": -8.46, "lowest_empty": -5.12}, "HSE06-D3(BJ)": {"highest_filled": -9.36, "lowest_empty": -4.76}}, "dipole_e_Å": 0.35, "positions_Å": "O102 4.33 -0.01 13.62; F109 5.71 2.14 14.78; O116 2.91 2.08 14.84; Ga125 4.29 0.88 15.24; Ga126 7.29 -0.87 15.24; F130 2.84 -0.01 16.29; O136 5.78 0.00 16.19; C137 5.52 -0.59 17.49; H138 4.93 0.10 18.08; H139 4.99 -1.54 17.38; H140 6.48 -0.75 17.99"}, {"state": "CH₃OH", "formula": "CH₄O", "bonded_neighbours_Å": {"H1": "O2 0.96"}, "bader_charges_e": {"H1": 0.56, "O2": -1.11}}, {"state": "HF", "formula": "HF", "bonded_neighbours_Å": {"H1": "F2 0.92"}, "bader_charges_e": {"H1": 0.72, "F2": -0.72}}, {"state": "the surface without its Ga atom and 3 F", "formula": "Ga₄₇O₅₆F₂₉", "other_starts_relaxed_by_dft_lie_higher_by_eV": [0.31], "bonded_neighbours_Å": {"Ga125": "F129 1.74, O103 1.90, O102 1.94, O115 1.96, O113 2.07", "O115": "Ga117 1.78, Ga99 1.89, Ga125 1.96", "O102": "Ga81 1.84, Ga98 1.87, Ga125 1.94", "Ga117": "F131 1.72, F110 1.94, O115 1.78, O90 1.88", "F129": "Ga125 1.74", "F127": "Ga124 1.72", "Ga97": "O112 1.91, O101 1.92, O85 1.93, O105 2.07, O73 2.13, F110 1.94", "Ga124": "F127 1.72, F109 1.87, O114 1.83, O101 1.87"}, "gap_eV": {"r²SCAN+rVV10": 3.19, "HSE06-D3(BJ)": 4.46}, "dipole_e_Å": -0.48, "positions_Å": "Ga97 4.27 13.74 13.60; O102 1.35 11.76 13.66; O115 -0.17 13.72 14.86; Ga117 1.11 14.94 15.05; Ga124 4.48 10.82 15.21; Ga125 -0.06 11.77 14.98; F127 4.19 11.77 16.62; F129 -0.16 11.69 16.72"}, {"state": "GaF₂(OCH₃)", "formula": "GaCH₃OF₂", "bonded_neighbours_Å": {"Ga1": "F3 1.72, F2 1.73, O4 1.74"}, "bader_charges_e": {"Ga1": 1.99, "F2": -0.71, "F3": -0.7, "O4": -1.15}, "homo_lumo_gap_eV": {"r²SCAN+rVV10": 5.07, "HSE06-D3(BJ)": 6.19}, "positions_Å": "Ga1 7.28 7.79 7.58; F2 7.72 9.46 7.69; F3 6.17 7.35 6.35; O4 7.93 6.61 8.69; C5 8.87 6.99 9.69; H6 9.02 8.08 9.75; H7 8.51 6.64 10.66; H8 9.84 6.52 9.48"}, {"state": "GaF₃", "formula": "GaF₃", "bonded_neighbours_Å": {"Ga1": "F4 1.72, F2 1.72, F3 1.72"}, "bader_charges_e": {"Ga1": 2.07, "F4": -0.69}}, {"state": "the surface without its Ga atom and 3 F, with its other metal atoms free to change sites", "formula": "Ga₄₇O₅₆F₂₉", "other_starts_relaxed_by_dft_lie_higher_by_eV": [0.27, 0.5], "bonded_neighbours_Å": {"Ga124": "O112 1.88, O114 1.89, O102 1.91, O103 1.95, F127 1.94", "O114": "Ga116 1.81, Ga124 1.89, Ga99 1.94", "O102": "Ga81 1.82, Ga98 1.89, Ga124 1.91", "Ga116": "F130 1.72, F126 1.92, O114 1.81, O90 1.85", "F127": "Ga125 1.87, Ga124 1.94", "Ga97": "O85 1.89, O111 1.89, O101 1.93, O105 2.02, O73 2.20, F126 1.94", "Ga98": "O86 1.87, O112 1.88, O102 1.89, O107 1.96, O74 1.98", "Ga125": "F128 1.86, F127 1.87, F110 1.90, F109 1.90, O103 2.02, O104 2.03"}, "gap_eV": {"r²SCAN+rVV10": 3.37, "HSE06-D3(BJ)": 4.61}, "dipole_e_Å": -0.31}, {"state": "(GaF₂(OCH₃))₂", "formula": "Ga₂C₂H₆O₂F₄", "bonded_neighbours_Å": {"Ga1": "F3 1.73, F2 1.73, O12 1.90, O4 1.90", "Ga9": "F11 1.73, F10 1.73, O12 1.90, O4 1.90"}, "bader_charges_e": {"Ga1": 2.05, "Ga9": 2.05, "F11": -0.72, "O12": -1.22}}, {"state": "Si(CH₃)₃(OCH₃)", "formula": "SiC₄H₁₂O", "bonded_neighbours_Å": {"Si1": "O14 1.65, C6 1.86, C10 1.87, C2 1.87"}, "bader_charges_e": {"Si1": 3.05, "C10": -0.73, "O14": -1.42}}, {"state": "SiF(CH₃)₃", "formula": "SiC₃H₉F", "bonded_neighbours_Å": {"Si1": "F2 1.61, C11 1.86, C3 1.86, C7 1.86"}, "bader_charges_e": {"Si1": 3.06, "F2": -0.88, "C11": -0.75}}]}, "run_times": ["r²SCAN+rVV10 relaxation in our DFT code, with the learned potential PET-MAD choosing the steps, 11 runs (132 to 140 atoms): 33 to 250 s each on 16 vCPUs (AMD EPYC, Intel Xeon).", "r²SCAN+rVV10 single point in our DFT code, with a search for lower electronic states, 11 runs (132 to 140 atoms): 56 to 134 s each on 16 vCPUs (AMD EPYC, Intel Xeon).", "search for low forms with the learned potential PET-MAD and D3(BJ), 3 runs (132 to 140 atoms): 1,839 to 3,575 s each on 16 vCPUs (AMD EPYC, Intel Xeon).", "search for low forms with the learned potential PET-MAD and D3(BJ), 3 runs (132 to 136 atoms): 1,759 to 1,982 s each on 32 vCPUs (AMD EPYC, Intel Xeon).", "rev-vdW-DF2 single point in our DFT code, with a search for lower electronic states, 4 runs (132 to 140 atoms): 44 to 114 s each on 16 vCPUs (AMD EPYC, Intel Xeon).", "RPBE single point in our DFT code, with a search for lower electronic states, 4 runs (132 to 140 atoms): 32 to 104 s each on 16 vCPUs (AMD EPYC, Intel Xeon).", "HSE06-D3(BJ) single point in our DFT code, with a search for lower electronic states, 3 runs (132 to 136 atoms): 14 to 20 s each on one H200.", "ωB97M-V single point in our DFT code, with a search for lower electronic states, 3 runs (132 to 136 atoms): 28 to 46 s each on one H200.", "HSE06-D3(BJ) single point in our DFT code, with a search for lower electronic states (140 atoms): 528 s on 16 vCPUs (AMD EPYC).", "ωB97M-V single point in our DFT code, with a search for lower electronic states (140 atoms): 1,644 s on 16 vCPUs (AMD EPYC).", "search for a molecule's low forms with the learned potential OrbMol-v2, 7 runs (2 to 18 atoms): 9 to 36 s each on 8 vCPUs (AMD EPYC, Intel Xeon).", "r²SCAN+rVV10 relaxation of a molecule in our DFT code, with the learned potential OrbMol-v2 choosing the steps, 7 runs (2 to 18 atoms): 12 to 242 s each on 16 vCPUs (AMD EPYC, Intel Xeon).", "r²SCAN+rVV10 single point of a molecule in our DFT code, with a search for lower electronic states, 6 runs (2 to 18 atoms): 29 to 199 s each on 8 vCPUs (AMD EPYC, Intel Xeon).", "rev-vdW-DF2 single point of a molecule in our DFT code, with a search for lower electronic states, 6 runs (2 to 18 atoms): 18 to 75 s each on 8 vCPUs (AMD EPYC, Intel Xeon).", "RPBE single point of a molecule in our DFT code, with a search for lower electronic states, 6 runs (2 to 18 atoms): 9 to 64 s each on 8 vCPUs (AMD EPYC, Intel Xeon).", "HSE06-D3(BJ) single point of a molecule in our DFT code, with a search for lower electronic states, 4 runs (2 to 14 atoms): 19 to 38 s each on 8 vCPUs (AMD EPYC).", "ωB97M-V single point of a molecule in our DFT code, with a search for lower electronic states, 3 runs (2 to 6 atoms): 61 to 80 s each on 8 vCPUs (AMD EPYC).", "HSE06-D3(BJ) single point of a molecule in our DFT code, with a search for lower electronic states, 2 runs (8 to 16 atoms): 59 to 66 s each on 16 vCPUs (AMD EPYC, Intel Xeon).", "ωB97M-V single point of a molecule in our DFT code, with a search for lower electronic states, 2 runs (8 to 16 atoms): 148 to 442 s each on 16 vCPUs (Intel Xeon).", "r²SCAN+rVV10 single point of a molecule in our DFT code, with a search for lower electronic states (16 atoms): 114 s on 16 vCPUs (Intel Xeon).", "rev-vdW-DF2 single point of a molecule in our DFT code, with a search for lower electronic states (16 atoms): 35 s on 16 vCPUs (AMD EPYC).", "RPBE single point of a molecule in our DFT code, with a search for lower electronic states (16 atoms): 26 s on 16 vCPUs (AMD EPYC).", "HSE06-D3(BJ) single point of a molecule in our DFT code, with a search for lower electronic states (18 atoms): 10 s on one H200.", "ωB97M-V single point of a molecule in our DFT code, with a search for lower electronic states, 2 runs (14 to 18 atoms): 18 to 20 s each on one H200.", "a run of our DFT code that needed more memory (14 atoms): 55 s on 8 vCPUs (AMD EPYC)."]}